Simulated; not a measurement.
{"formula": "La2AgAu", "space_group": "P2_1/m", "property": "plasma frequency and Fermi velocity", "method": {"name": "r²SCAN", "program": "The DFT code and BoltzTraP2 26.3.1", "known_error": "In our tests on 28 metals, its plasma frequencies missed the measured ones by 13% in the median and were mostly too high, most of all in the magnets Fe and FeSn, at 1.7 and 2.6 times the measured."}, "notes": ["BoltzTraP2 interpolated the bands from 1810 irreducible k-points. The sums over the Fermi surface are at 300 K, without spin–orbit coupling. The plasma frequency is Drude's, unscreened. All electrons are taken to have one mean free path λ, which isn't calculated. Correlations that make electrons heavier are left out."], "caution": "The crystal's structure or ground state is in some doubt; see the notes after the results.", "structure": {"cell": {"a": 5.978, "b": 4.915, "c": 7.672, "beta": 89.99}, "sites": [["La", "2e", 0.1364, 0.25, 0.3068], ["La", "2e", 0.3527, 0.25, 0.8243], ["Ag", "2e", 0.6321, 0.25, 0.4654], ["Au", "2e", 0.8458, 0.25, 0.9563]], "relaxed_in": "r²SCAN", "starting_structure": "a calculated one from the Open Quantum Materials Database"}, "values": {"plasma_frequency_eV": 2.42, "rms_fermi_velocity_1e5_m_per_s": 3.08, "resistivity_times_mean_free_path_1e-16_ohm_m2": 28.4, "lowest_plasma_frequency_eV": 2.21, "highest_plasma_frequency_eV": 2.62, "resistivity_times_mean_free_path_along_best_axis_1e-16_ohm_m2": 24.2, "resistivity_times_mean_free_path_along_worst_axis_1e-16_ohm_m2": 31.7}, "ground_state": {"method": "r²SCAN", "program": "dft", "energy_above_hull_meV_per_atom": 0, "magnetic_order": "none"}, "notes_on_the_results": {"notes": ["The plasma frequency is 2.62 eV at 12° from the normal to the bc plane, 2.41 at 12° from c and 2.21 along b, with a root mean square of 2.42. On their own k-mesh, these sums have 0.67 states per eV and atom at the Fermi level.", "The resistivity times λ is 24.2 × 10⁻¹⁶ Ω m² at 14° from the normal to the bc plane, 30.4 at 14° from c and 31.7 along b, with a harmonic mean of 28.4.", "The remaining notes are on the crystal's structure and ground state.", "Learned potentials relaxed some other structures of this formula and put them higher, and DFT didn't calculate them, so one may still be lower."]}, "run_times": {"this_property": ["r²SCAN single point with band energies, 8 runs (8 atoms, 200 k-points): from 12 s (bands at 95 k-points) to 30 s (bands at 905 k-points) on 16 vCPUs (AMD EPYC), summing to 2.9 min.", "BoltzTraP2, band interpolation and Boltzmann transport, 4 runs (8 atoms, 8 bands): from 2 s (95 irreducible k-points) to 11 s (1,810 irreducible k-points) on 4 vCPUs (Intel Xeon), summing to 19 s.", "Together these used 47 vCPU-minutes."]}}